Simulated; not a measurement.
{"formula": "BaB2S4", "space_group": "Cccm", "property": "Bader charges", "method": {"name": "r²SCAN, with Bader's analysis of the density", "program": "our DFT code", "known_error": "In our tests on over 100 crystals, our DFT code's and VASP's mean charges of an element differed by 0.01 e in the median, and by about 0.3 e at most, in perchlorates, where our DFT code's match a calculation with all the electrons."}, "notes": ["A Bader charge is not an oxidation state: in a salt it's usually smaller, and in an alloy it also counts how the atoms share the space.", "Our own script averages the atoms' charges, and gives any maximum of the density on a bond between two like atoms of a non-metal or metalloid to those atoms.", "The remaining notes are on the crystal's structure and ground state.", "The gap in r²SCAN is typically 20 to 30% too narrow, by our tests."], "caution": "The crystal's structure or ground state is in some doubt; see the notes after the results.", "structure": {"cell": {"a": 5.219, "b": 10.753, "c": 10.772}, "sites": [["Ba", "4a", 0, 0, 0.25], ["B", "8l", 0.0001, 0.252, 0], ["S", "8k", 0.25, 0.25, 0.133], ["S", "8l", 0.2481, 0.8832, 0]], "relaxed_in": "r²SCAN", "starting_structure": "a calculated one from the Alexandria database"}, "values": {"mean_charges_e": {"Ba": 1.55, "B": 1.63, "S": -1.2}, "mean_basin_volumes_Å3": {"Ba": 27.4, "B": 3.8, "S": 28.6}}, "ground_state": {"method": "r²SCAN", "program": "our DFT code", "energy_above_hull_meV_per_atom": 30, "magnetic_order": "none"}, "notes_on_the_results": {"notes": ["The remaining notes are on the crystal's structure and ground state.", "The crystal lies 30 meV per atom above another structure of this formula, a measured one (COD 1510637) in space group Cc."]}, "run_times": {"this_property": ["Our DFT code, r²SCAN single point with Bader charges (14 atoms, 144 k-points): 33 s on 4 vCPUs (AMD EPYC)."]}}